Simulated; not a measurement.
{"formula": "Cs2RbInCl4", "space_group": "P2/m", "property": "relaxed structure and formation energy", "method": {"name": "r²SCAN+rVV10", "program": "dft"}, "notes": ["A learned potential took the relaxation's first steps, and DFT finished it. No distortion of lower symmetry was looked for, except any that an order of spins or orbitals brings, so the crystal may be unstable against one.", "The hull is built from a list of measured and predicted phases of these elements, in the same method. Most of those were relaxed by a learned potential and then loosely by DFT, which in a few left the potential's cell as it was.", "A label such as Cs1 counts that element's sites, in the structure's order.", "The formation energy is relative to bcc Cs, bcc Rb, fcc In and Cl₂ molecules.", "Our list of phases has no other structure of this formula, so none was compared.", "The gap of a halide in r²SCAN+rVV10 is typically 25 to 35% too narrow, by our tests."], "structure": {"cell": {"a": 8.163, "b": 4.728, "c": 8.166, "beta": 109.49}, "sites": [["Cs", "1a", 0, 0, 0], ["Cs", "1e", 0.5, 0.5, 0], ["Rb", "1f", 0, 0.5, 0.5], ["In", "1g", 0.5, 0, 0.5], ["Cl", "2m", 0.2467, 0, 0.7299], ["Cl", "2n", 0.2596, 0.5, 0.2715]], "relaxed_in": "r²SCAN+rVV10", "before_relaxation": {"source": "a calculated one from the Alexandria database", "space_group": "P2/m", "cell": {"a": 8.338, "b": 4.837, "c": 8.346, "beta": 109.55}, "sites": [["Cs", "1a", 0, 0, 0], ["Cs", "1e", 0.5, 0.5, 0], ["Rb", "1f", 0, 0.5, 0.5], ["In", "1g", 0.5, 0, 0.5], ["Cl", "2m", 0.2476, 0, 0.7326], ["Cl", "2n", 0.26, 0.5, 0.2699]]}}, "values": {"formation_energy_eV_per_atom": -1.942, "energy_above_hull_meV_per_atom": 79, "cohesive_energy_eV_per_atom": 3.23, "band_gap_eV": 3.47, "gap_is_direct": false, "least_direct_gap_eV": 3.67, "density_g_per_cm3": 3.4, "volume_Å3_per_atom": 37.13, "magnetic_order": "none", "dimensions_of_bonding": 3, "is_polar": false, "nearest_neighbours_Å": {"In–Cl": 3.22, "Rb–Cl": 3.26, "Cs–Cl": 3.42}, "neighbours": {"Cs1": "6 Cl (4 at 3.44 and 2 at 3.45 Å) [CsCl₆ octahedron, angles 87 to 93°]", "Cs2": "6 Cl at 3.42 Å [CsCl₆ octahedron, angles 86 to 94°]", "Rb": "6 Cl at 3.26 Å [RbCl₆ octahedron, angles 86 to 94°]", "In": "6 Cl (2 at 3.22 and 4 at 3.24 Å) [InCl₆ octahedron, angles 86 to 94°]", "Cl1": "1 In at 3.22 Å, 2 Rb at 3.26 Å and 3 Cs (2 at 3.42 and 1 at 3.45 Å)", "Cl2": "2 In at 3.24 Å, 1 Rb at 3.26 Å and 3 Cs (1 at 3.42 and 2 at 3.44 Å)"}, "lowest_mixture_of_other_formulas": [{"formula": "Cs3InCl6", "space_group": "Pbcm", "share_of_atoms": 0.417, "formation_energy_eV_per_atom": -2.076, "structure_is_by_analogy": true}, {"formula": "CsCl", "space_group": "Pm-3m", "share_of_atoms": 0.25, "formation_energy_eV_per_atom": -2.341, "structure_is_from": "the Materials Project"}, {"formula": "RbCl", "space_group": "Pm-3m", "share_of_atoms": 0.25, "formation_energy_eV_per_atom": -2.282, "structure_is_from": "the Materials Project"}, {"formula": "In", "share_of_atoms": 0.083}], "energy_above_that_mixture_meV_per_atom": 79}, "notes_on_the_results": {"notes": ["Through its 6 Cl, In shares edges with 2 In. That count leaves out Cs and Rb.", "The RbCl in the mixture lies 5 meV per atom below its usual form, which is in space group Fm-3m (COD 9009736).", "No moments survive from a start with parallel spins.", "The band gap is indirect, from the zone-boundary point k = (0, 0.5, 0.5) to the zone-boundary point k = (0, 0, 0.5). The least direct gap lies at the zone-boundary point k = (0, 0, 0.5). Here k is in the reciprocal axes of the conventional cell."], "on_the_method": {"known_error": "On compounds with a large volume per atom in our tests, it missed measured formation enthalpies by 0.06 eV per atom and volumes by 1.7% on average. Its competing phases and elements may have used any of our builds. Put on one zero, their energies agreed within 0.13 meV per atom in nine of ten, but about one magnetic run in fifty ended in another state."}}, "run_times": {"relaxation_and_ground_state": ["The learned potential PET-MAD, first guess at the structure, which DFT may not use (8 atoms): 11 s on 4 vCPUs (AMD EPYC).", "r²SCAN+rVV10 single point (8 atoms, 32 k-points, spin-polarised): 9 s on 4 vCPUs (Intel Xeon).", "r²SCAN+rVV10 relaxation (8 atoms, 32 k-points, 5 steps): 19 s on 4 vCPUs (Intel Xeon).", "r²SCAN+rVV10 relaxation (8 atoms, 120 k-points, 2 steps): 6 s on 16 vCPUs (Intel Xeon).", "r²SCAN+rVV10 single point with band energies (8 atoms, 32 k-points, bands at 94 k-points): 6 s on 16 vCPUs (Intel Xeon).", "r²SCAN+rVV10 single point with band energies (8 atoms, 32 k-points, bands at 39 k-points): 9 s on 4 vCPUs (Intel Xeon).", "Together these used 6.4 vCPU-minutes."]}}